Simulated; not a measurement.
{"formula": "CuIn2PS2", "space_group": "I-4m2", "property": "point defect", "of": {"defect": "Ni on Cu's site"}, "method": {"name": "DD-RSH-CAM supercell at one k-point, with the atoms held where r²SCAN left them after a search in PBEsol, and corrected for its size", "program": "VASP 6.6.1, with our DFT code for the band gap and the permittivities, and pydefect 0.10.1 for the correction", "known_error": "Only four levels of V to Ni in semiconductors were checked, which were 0.5 eV from measured ones on average and up to 1.2."}, "notes": ["Those differ slightly, which adds to the error of any difference between the runs, and can by itself fail a check.", "Charges from +3 to −1 were calculated, in a supercell of 54 atoms whose images lie 12.0 Å apart. There, at one mean-value k-point, away from Γ, VASP relaxed 21 defect structures with PBEsol, and then, with r²SCAN, the best at each charge that the defect held. A relaxation stops, often at its first step in the second functional, once it is predicted to gain under 4 meV more in the first or 8 meV in the second, and that gain is counted. One that runs out of steps may have up to 50 meV left. The size correction (after Kumagai and Oba) uses a static permittivity of 11.1 to 11.8 by axis, from our DFT code's perturbation theory with r²SCAN. That functional gives this crystal a direct gap of only 0.22 eV, so the permittivity is a rough one, from a coarse k-mesh that avoids the points of high symmetry.", "Where Ni has a partly filled d or f shell, its levels are less sure, since its structures and spins come from semilocal functionals, and a hybrid too can misplace such a shell.", "Only the nearest neighbours are listed, so longer bonds may be left out.", "The remaining notes are on the crystal's structure and ground state.", "r²SCAN puts Cu's and Ag's filled d levels too high, so such a compound's gap is typically 0.6 to 1.1 eV too narrow, and can close."], "caution": "Some of these results are doubtful; see the notes after them.", "values": {"host_band_gap_eV": 1.35, "stable_charges": null, "transition_levels": [{"charges": "+1/0", "above_valence_band_eV": null, "below_conduction_band_eV": null}]}, "structure": {"cell": {"a": 4.039, "c": 16.707}, "sites": [["Cu", "2a", 0, 0, 0], ["In", "4e", 0, 0, 0.3409], ["P", "2c", 0, 0.5, 0.25], ["S", "4f", 0, 0.5, 0.5699]], "relaxed_in": "r²SCAN", "starting_structure": "a calculated one, made by putting other elements into a structure from the Materials Project or the Crystallography Open Database and relaxing it with the learned potential PET-OMat"}, "ground_state": {"method": "r²SCAN", "program": "our DFT code", "energy_above_hull_meV_per_atom": 16, "magnetic_order": "none"}, "notes_on_the_results": {"notes": ["VASP then ran DD-RSH-CAM on three of the defect's structures and on the perfect cell, with the atoms held. Those are the states that were stable in r²SCAN or might become so, with any other spin that lay lowest in PBEsol but that neither of the two could hold, and the hybrid hasn't tested any other charge. The valence-band top is the perfect cell's highest level, moved by r²SCAN's step from its k-point to the true top, and the gap of 1.4 eV is DD-RSH-CAM's by our DFT code. DD-RSH-CAM's share of exact exchange falls from 100% at short range to 10% at long range, which is the inverse of the crystal's electronic permittivity, and is half way between at 0.4 Å. In our tests DD-RSH-CAM gives Cu₂O its measured gap, but makes those of CuCl, CuBr and CuI 0.5 to 0.8 eV too wide.", "A charge of +3 isn't counted, since its last carriers are probably the band's own, which only so small a cell holds near the defect.", "As the Fermi level rises through the gap, the defect's charge seems to go from +3 to +1, then 0. (+3/+1) isn't settled: at a charge of +2, a further electron may well be held like the one before it, but this method can't show by how much. Whatever that state's energy, the charges +3 and +1 cross 0.19 eV above the valence-band top and 1.16 eV below the conduction-band bottom. The charge of +1 may not be stable at all, since the state at a charge of +2 may lie lower. (+1/0) isn't settled: at a charge of 0, a further electron may well be held like the one before it, but this method can't show by how much. It isn't known whether the defect can turn negative.", "Counting from the valence-band top, the study from r²SCAN's energies, in HSE06's gap of 1.0 eV, has (+1/0) at 0.84 eV. That puts (+1/0) 0.13 eV below HSE06's conduction-band bottom.", "At a charge of +1, with two unpaired electrons and 95% of the atoms' spin on one Ni, it has 4 S at 2.29 to 2.32 Å, where Cu had 4 S at 2.33 Å. At a charge of +3, with two unpaired electrons and 94% of the atoms' spin on one Ni and two Cu, it has 4 S at 2.27 to 2.30 Å, where Cu had 4 S at 2.33 Å.", "At a charge of +3, DD-RSH-CAM leaves a force of 0.8 eV/Å, net of any in the perfect cell, on an atom, so that state might gain up to some tenths of an eV by relaxing.", "These further numbers aren't settled. By DD-RSH-CAM's own states, at +3, +1 and 0, (+1/0) lies 0.61 eV inside the conduction band."]}, "run_times": {"this_property": ["Our DFT code, r²SCAN DFPT permittivity and Born charges with their ground state (6 atoms, 400 k-points, 11×11×11 k-mesh for the density and further k-points of its own for the field's response): 72 s on 4 vCPUs (Intel Xeon 6975P-C).", "Our DFT code, RPA@r²SCAN dielectric matrix at one q-point with its ground state (6 atoms, 9 k-points, 1,223 empty bands, 150 eV screening cutoff): 21 s on 16 vCPUs (Intel Xeon).", "Our DFT code, DD-RSH-CAM single point (6 atoms, 147 k-points): 29 s on 16 vCPUs (AMD EPYC).", "Our DFT code, DD-RSH-CAM's screened stand-in single point with band energies (6 atoms, 147 k-points, bands at 1 k-point): 38 s on 16 vCPUs (AMD EPYC).", "Our DFT code, r²SCAN single point (6 atoms, 64 k-points): 7 s on 4 vCPUs (AMD EPYC).", "Our DFT code, HSE06 single point with band energies, 2 runs (6 atoms, 147 k-points): 39 s (bands at 1 k-point) and 53 s (bands at 3 k-points) on 16 vCPUs (AMD EPYC).", "Our DFT code, HSE06 single point (6 atoms, 147 k-points): 48 s on 16 vCPUs (Intel Xeon).", "Our DFT code, r²SCAN single point with band energies (6 atoms, 147 k-points, bands at 4 k-points): 7 s on 4 vCPUs (AMD EPYC).", "Our DFT code, r²SCAN DFPT permittivity and Born charges with their ground state (6 atoms, 64 k-points): 2.6 min on 4 vCPUs (AMD EPYC).", "Our DFT code, r²SCAN DFPT Γ-point phonons with their ground state (6 atoms, 64 k-points): 11 min on 4 vCPUs (AMD EPYC).", "pydefect, finite-size charge corrections, 24 runs: 2 to 3 s each on 4 vCPUs, summing to 55 s.", "Its runs, timed or not, include those on the perfect crystal, and the semilocal search for the defect's structures."]}}